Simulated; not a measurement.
{"formula": "WSeS", "space_group": "P-3m1", "property": "Bader charges", "method": {"name": "r²SCAN+rVV10, with Bader's analysis of the density", "program": "our DFT code", "known_error": "In our tests on over 100 crystals, our DFT code's and VASP's mean charges of an element differed by 0.01 e in the median, and by about 0.3 e at most, in perchlorates, where our DFT code's match a calculation with all the electrons."}, "notes": ["Sites are numbered by element in the order of the structure's list, and are given only where an element's atoms differ by 0.05 e or more.", "A Bader charge is not an oxidation state: in a salt it's usually smaller, and in an alloy it also counts how the atoms share the space.", "Our own script averages the atoms' charges, and gives any maximum of the density on a bond between two like atoms of a non-metal or metalloid to those atoms.", "The values leave out spin–orbit coupling.", "The remaining notes are on the crystal's structure and ground state.", "With spin–orbit coupling a gap in r²SCAN+rVV10 is usually too narrow, so it needn't be nearer the real one than the gap without."], "caution": "The crystal's structure or ground state is in some doubt; see the notes after the results.", "values": {"mean_charges_e": {"W": 1.31, "Se": -0.57, "S": -0.74}, "charges_of_unlike_sites_e": {"W1": 1.48, "W2": 1.15}, "mean_basin_volumes_Å3": {"W": 13.4, "Se": 23.1, "S": 21.5}}, "structure": {"cell": {"a": 3.232, "c": 25.659}, "sites": [["W", "2d", "1/3", "2/3", 0.1207], ["W", "2d", "1/3", "2/3", 0.6293], ["Se", "2d", "1/3", "2/3", 0.3048], ["Se", "2d", "1/3", "2/3", 0.4365], ["S", "2d", "1/3", "2/3", 0.8191], ["S", "2d", "1/3", "2/3", 0.9393]], "relaxed_in": "r²SCAN+rVV10", "starting_structure": "a calculated one from the Alexandria database"}, "ground_state": {"method": "r²SCAN+rVV10", "program": "our DFT code", "energy_above_hull_meV_per_atom": 13, "magnetic_order": "none"}, "notes_on_the_results": {"notes": ["The remaining notes are on the crystal's structure and ground state.", "At its size, the gap in r²SCAN+rVV10 is typically 20 to 40% too narrow, by our tests, and can be under half the real one."]}, "run_times": {"this_property": ["Our DFT code, r²SCAN+rVV10 single point with Bader charges (12 atoms, 225 k-points): 37 s on 4 vCPUs (AMD EPYC)."]}}